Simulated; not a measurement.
{"fragment": "NO", "formula": "NO", "face": "C54-TiSi₂(131)", "about": "Part of a network of reactions for the thermal atomic layer deposition of TiSi2 on itself. The slab was cut from the crystal at rev-vdW-DF2's lattice (a = 4.805, b = 8.267, c = 8.541 Å), and is 7.5 Å thick, with its lowest 50% of atoms held and Si and Ti outermost. In rev-vdW-DF2 its surface energy is 10% above that of the lowest face that was tried, (111), at chemical potentials midway between those of the film's equilibria with its two neighbouring solids. In rev-vdW-DF2's tests of this slab with Cl, CO and an adatom, a finer k-mesh than the energies' moved an energy of adsorption by up to 0.01 eV (0.8%), a wider cell (where the site was the same) by 0.008 eV (0.5%), and more held layers by 0.01 eV (0.7%), where the percentages are of those energies' mean size. By rev-vdW-DF2's static energies this ending would take up more Si even at the film's Si-poor limit, so a lone fragment here binds to a face that would probably be partly covered. The film is taken to be this form of the crystal, though it may grow in another, or be amorphous.", "method": "Plane-wave PAW DFT. rev-vdW-DF2 made the structures and vibrations, from starts that learned potentials proposed, and r²SCAN+rVV10, optB88-vdW and RPBE are single points on those structures. optB88-vdW is close kin to rev-vdW-DF2, so their agreement shows little, and RPBE has no dispersion, so it binds large fragments too weakly. A star marks what is adsorbed. Each fragment is alone in its cell on a clean face, where a film that grows is crowded and rough. Energies are electronic, with no zero-point energy unless they say so. The slab is Ti24Si48, with its lowest 36 atoms held, in a cell of 1.11 nm² by 22.5 Å, with a dipole correction. Its k-mesh is 2×2 shifted for structures and 3×3 shifted for energies, which are extrapolated from a Gaussian smearing of 0.2 eV. Each energy had a search for lower electronic states. rev-vdW-DF2's also tested for a magnet, and the other methods have spin only where it found one. Free molecules and solids were relaxed in rev-vdW-DF2 too, in cells and meshes of their own, and each method has one cutoff for them and the slab. Atoms count as bonded within 1.22 times the sum of their covalent radii plus 0.1 Å, and hollows of different stacking aren't told apart. Wavenumbers are with the slab held still, so by the reduced mass the stretch of a bond to one of its atoms is too low, by up to about half where that atom is much the lighter.", "search": "The learned potential PET-MAD relaxed 40 starts, which were made by docking it at random sites. It then tried 16 changes to the lowest. Another learned potential relaxed 48 more starts. DFT relaxed 2 of the proposed structures.", "known_errors": ["Against 9 binding energies of H, O and small molecules on Ru, Rh and Ir, derived from measurements, the mean absolute error was 0.33 eV (29% of the mean size) in rev-vdW-DF2, 0.49 (43%) in r²SCAN+rVV10, 0.33 (29%) in optB88-vdW and 0.29 (25%) in RPBE. In rev-vdW-DF2, all of them were too strong. RPBE's error is mostly that of NH₃ and two alkanes, which it binds too weakly or not at all. In rev-vdW-DF2, 7 differences between them of over 0.2 eV (0.61 on average) were 25% off, and 100% had the right sign. So rev-vdW-DF2 missed our pass mark (0.2 eV and 25%, with differences under 50% off and 85% right in sign). Trends between faces are barely tested. No measured case had a halogen, a precursor or a large ligand, or was on Mo or a compound.", "A random 75 early fragments were searched again, about three times as hard and from another seed. In rev-vdW-DF2 that found a state over 0.1 eV lower (3% of a mean formation energy) in 6 of them, by at most 0.8 eV. The larger ones among them had had about 50 to 65 starts on PET-MAD, where later ones have 112."], "first_starts_that_became_something_else_on_PET-MAD": {"N* + O*": 1}, "adsorption_energy_eV": {"reaction": "NO(g) → NO*", "unpaired_electrons_in_the_gas": 1, "rev-vdW-DF2": -3.75, "r²SCAN+rVV10": -3.8, "optB88-vdW": -3.78, "RPBE": -2.93, "range": "0.87 eV, 24% of their mean size (0.05 eV without RPBE)", "signs": "agree"}, "formation_energy_eV": {"reaction": "NH3(g) + H2O(g) → NO* + 2.5 H2(g)", "rev-vdW-DF2": 0.47, "r²SCAN+rVV10": 0.66, "optB88-vdW": 0.32, "RPBE": 1.16, "range": "0.84 eV, 129% of their mean size (0.34 eV without RPBE)", "signs": "agree"}, "desorption": {"about": "Whole, by detailed balance with an ideal gas, assuming that every collision sticks with no barrier, on 15 sites a nm². It may react sooner. The adsorbate's atoms vibrate harmonically on a rigid slab, with imaginary modes and those under 50 cm⁻¹ raised to that, which understates the entropy of what is loosely bound.", "°C": [200, 300, 400], "rev-vdW-DF2_zero_point_change_on_adsorbing_eV": 0.06, "free_energy_of_adsorption_at_10_Pa_eV": {"rev-vdW-DF2": [-2.47, -2.21, -1.95], "r²SCAN+rVV10": [-2.53, -2.27, -2.01], "optB88-vdW": [-2.5, -2.24, -1.98], "RPBE": [-1.66, -1.4, -1.14]}, "log10_rate_constant_per_s": {"rev-vdW-DF2": [-22.2, -15.3, -10.5], "r²SCAN+rVV10": [-22.8, -15.8, -10.9], "optB88-vdW": [-22.5, -15.6, -10.7], "RPBE": [-13.5, -8.1, -4.4], "range": [9.3, 7.7, 6.5], "range_without_RPBE": [0.6, 0.5, 0.4]}}, "in_rev-vdW-DF2": {"bonded": "N to 1 Si and 2 Ti; O to 1 Ti", "bonds_to_the_slab_Å": {"N1–Si(s)": [1.79], "N1–Ti(s)": [1.99, 2.18], "O2–Ti(s)": [1.89]}, "own_bonds_Å": {"N1–O2": 1.4}, "bader_charge_e": -1.71, "bader_charges_e": {"N1": -1.08, "O2": -0.63}, "work_function_eV": {"clean": 4.38, "with_it": 4.75}, "d_band_centre_of_the_bonded_atoms_when_clean_eV": 1.09, "largest_move_of_a_slab_atom_Å": 0.22, "wavenumbers_cm-1": "202 309 419 476 501 916", "poses_and_their_eV_above_it_on_the_structures_mesh": [["N to 1 Si and 2 Ti; O to 1 Ti", 0.0], ["N to 1 Si and 2 Ti; O to 1 Ti", 0.43]], "structure_Å": "N1 0.00 0.00 0.89; O2 -0.70 0.88 1.72; Ti(s) -0.39 -1.31 -0.56; Ti(s) -1.29 1.54 0.05; Si(s) 1.44 0.54 -0.03"}, "run_times": ["a search for a fragment's poses with the learned potential PET-MAD (74 atoms): 158 s on 16 vCPUs (AMD EPYC).", "relaxations with a learned potential, and not DFT (74 atoms): 6 s on one shared H100.", "rev-vdW-DF2 relaxation of a slab, 3 runs (72 to 74 atoms): 31 to 80 s each on 16 vCPUs (AMD EPYC).", "rev-vdW-DF2 single point on a slab, with a search for lower electronic states, 3 runs (72 to 74 atoms): 17 to 224 s each on 16 vCPUs (AMD EPYC, Intel Xeon).", "r²SCAN+rVV10 single point on a slab, with a search for lower electronic states, 2 runs (72 to 74 atoms): 94 to 97 s each on 16 vCPUs (AMD EPYC).", "optB88-vdW single point on a slab, with a search for lower electronic states, 2 runs (72 to 74 atoms): 41 to 43 s each on 16 vCPUs (AMD EPYC).", "RPBE single point on a slab, with a search for lower electronic states, 2 runs (72 to 74 atoms): 38 to 46 s each on 16 vCPUs (Intel Xeon).", "rev-vdW-DF2 force constants of an adsorbate by finite differences in the DFT code (74 atoms): 171 s on 16 vCPUs (Intel Xeon)."]}